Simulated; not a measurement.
{"formula": "Cs2SO4", "space_group": "Pnma", "property": "relaxed structure and ground state", "method": {"name": "PBEsol", "program": "dft", "in_general": "The crystal is relaxed with density functional theory in a plane-wave PAW code, using PBEsol, a GGA functional, with spin. DFT starts from a learned potential's guess (PET-MAD or PET-OMat) where that lies near the starting structure, and from the starting structure too where the guess goes far. A few collinear magnetic orders are tried wherever a moment survives, and the relaxation keeps the starting symmetry unless such an order lowers it. All this is at 0 K, for perfectly ordered crystals, without zero-point energy, spin–orbit coupling, a Hubbard U or long-range dispersion forces."}, "structure": {"cell": {"a": 8.234, "b": 6.2, "c": 10.876}, "sites": [["Cs", "4c", 0.0121, 0.25, 0.1973], ["Cs", "4c", 0.3285, 0.25, 0.9085], ["S", "4c", 0.2598, 0.25, 0.5825], ["O", "4c", 0.2033, 0.25, 0.4514], ["O", "4c", 0.4405, 0.25, 0.5881], ["O", "8d", 0.195, 0.0531, 0.6451]], "relaxed_in": "PBEsol", "starting_structure": "a measured one from the Crystallography Open Database", "before_relaxation": {"space_group": "Pnma", "cell": {"a": 8.239, "b": 6.256, "c": 10.937}, "sites": [["Cs", "4c", 0.0112, 0.25, 0.2015], ["Cs", "4c", 0.323, 0.25, 0.9094], ["S", "4c", 0.2594, 0.25, 0.5827], ["O", "4c", 0.2023, 0.25, 0.4546], ["O", "4c", 0.4374, 0.25, 0.5867], ["O", "8d", 0.1961, 0.0576, 0.6446]]}}, "values": {"volume_Å3_per_atom": 19.83, "density_g_per_cm3": 4.33, "formation_energy_eV_per_atom": -1.966, "band_gap_eV": 5.3, "least_direct_gap_eV": 5.31, "magnetic_order": "none"}, "measured": ["Measured at an unlisted temperature: a = 8.239 Å, b = 6.256 Å and c = 10.937 Å (Weber et al., Journal of Physics: Condensed Matter 1, 8543, 1989; COD 1530987). The relaxed volume is 1.5% smaller. In the measured cell, the relaxed fractional coordinates put every atom within 0.05 Å of its measured place."], "notes_on_the_results": {"notes": ["Relaxed Cs₂SO₄: space group Pnma, 28 atoms in the primitive cell, 19.83 Å³ per atom, 4.33 g/cm³", "Neighbours: Cs1 has 9 O at 3.01 to 3.34 Å. Cs2 has 11 O at 3.15 to 3.60 Å [2 more O at 4.28 Å]. S has 4 O (1 at 1.49 and 3 at 1.50 Å). O1 has 1 S at 1.50 Å and 5 Cs at 3.01 to 3.44 Å. O2 has 1 S at 1.49 Å and 5 Cs at 3.16 to 3.60 Å. O3 has 1 S at 1.50 Å and 5 Cs at 3.06 to 3.31 Å. The shortest Cs–S distance is 3.55 Å.", "Formation energy: −1.966 eV per atom, from bcc Cs (space group Im-3m), orthorhombic S₈ (space group Fddd) and O₂ molecules.", "Magnetism: no moments survive from a start with parallel spins.", "Band gap (PBEsol): 5.30 eV, indirect, from a point near k = (0, 0.25, 0) to Γ. At their nearest, the two edges' k-points lie 0.25 Å⁻¹ apart. The least direct gap is 5.31 eV, at Γ. Here k is in the reciprocal axes of the conventional cell."]}, "run_times": {"this_calculation": ["PBEsol single point, 2 runs (28 atoms): 18 s (72 k-points) and 53 s (24 k-points, spin-polarised) on 4 vCPUs (AMD EPYC).", "PBEsol relaxation (28 atoms, 24 k-points, 7 steps): 33 s on 16 vCPUs (AMD EPYC).", "PBEsol single point with band energies (28 atoms, 24 k-points, bands at 43 k-points): 11 s on 16 vCPUs (AMD EPYC).", "PBEsol single point with band energies (28 atoms, 24 k-points, bands at 11 k-points): 21 s on 4 vCPUs (AMD EPYC).", "Together these used 18 vCPU-minutes."]}}